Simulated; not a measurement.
{"formula": "CuCl", "space_group": "F-43m", "property": "the optical frequencies, with the atoms that move in each", "method": {"name": "lattice dynamics at Γ, starting from the crystal as relaxed in PBEsol", "program": "our DFT code", "run_in": "PBEsol", "as_run": ["Our DFT code calculated the vibrations at Γ by perturbation theory in PBEsol, for the relaxed crystal."], "in_general": "The harmonic frequencies at the zone centre of the primitive cell are calculated in the ground state's own method and magnetic order, for a metal or an insulator. They leave out the longitudinal shift, anharmonicity and the rest of the zone, so they can't show that a crystal is stable. Against 15 or more crystals' measurements, r²SCAN's and HSE06's highest frequency was typically 2 or 3% off, more if soft. Our DFT code gives the force constants, or VASP the forces on displaced atoms, from which our own scripts take them. The scripts impose the crystal's symmetry and the acoustic sum rule, and find the modes."}, "notes": ["Our DFT code calculated the vibrations at Γ by perturbation theory in PBEsol, for the relaxed crystal."], "values": {"lowest_optical_vibration_at_Γ_in_cm⁻¹": 168, "highest_vibration_at_Γ_without_the_longitudinal_shift_in_cm⁻¹": 168}, "structure": {"cell": {"a": 5.29}, "sites": [["Cu", "4a", 0, 0, 0], ["Cl", "4c", 0.25, 0.25, 0.25]], "relaxed_in": "PBEsol", "starting_structure": "a measured one from the Crystallography Open Database"}, "notes_on_the_results": {"notes": ["Optical vibrations at Γ in cm⁻¹: 168 (×3). Its kinetic energy is 64% Cl and 36% Cu. In a polar crystal these are the transverse frequencies.", "Each element's frequency in cm⁻¹, if one of its atoms moved in every primitive cell, all in step, with the other atoms held, as a root mean square over sites and directions: Cu 100 and Cl 135. That leaves out the forces between an atom and its own copies, the nearest 3.7 Å away, so an atom that moved alone could be far faster. The root mean square of all the frequencies at Γ, with the three acoustic ones as zero, is 119 cm⁻¹."]}, "run_times": {"this_calculation": ["Our DFT code, PBEsol DFPT Γ-point phonons with their ground state (2 atoms, 1,024 k-points): 6 s on 4 vCPUs (Intel Xeon)."]}}